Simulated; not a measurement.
{"formula": "BiScO4", "space_group": "Cmmm", "property": "band gap", "method": {"name": "HSE06, without phonons or spin–orbit coupling, but for the values that name the coupling", "program": "dft", "known_error": "In our tests on 150 semiconductors to which it gave 1 to 4 eV, HSE06 missed the measured gap by 0.3 eV on average, and was up to about 1 eV too narrow in ionic ones."}, "notes": ["The change that spin–orbit coupling makes to the gap is from HSE06 made self-consistent with it.", "In our tests on 16 gaps under 4 eV, HSE06 with the coupling was 0.2 eV narrower than measured on average, and it can be 1 eV narrower in an ionic crystal.", "The remaining notes are on the crystal's structure and ground state.", "The ground state's two gaps alone don't show whether spin–orbit coupling has inverted the bands."], "structure": {"cell": {"a": 6.735, "b": 6.992, "c": 3.282}, "sites": [["Bi", "2a", 0, 0, 0], ["Sc", "2c", 0.5, 0, 0.5], ["O", "4g", 0.3059, 0, 0], ["O", "4j", 0, 0.1952, 0.5]], "relaxed_in": "r²SCAN", "starting_structure": "a calculated one from the Alexandria database"}, "values": {"band_gap_eV": 1.75, "gap_type": "direct", "valence_top_at": "Γ", "conduction_bottom_at": "Γ", "least_direct_gap_eV": 1.75, "band_gap_with_spin_orbit_eV": 1.8, "least_direct_gap_with_spin_orbit_eV": 1.8}, "ground_state": {"method": "r²SCAN", "program": "dft", "energy_above_hull_meV_per_atom": 22, "band_gap_eV": 0.74, "band_gap_with_spin_orbit_eV": 0.78, "magnetic_order": "none"}, "run_times": {"this_property": ["HSE06 single point with band energies (6 atoms, 216 k-points, bands at 1 k-point): 25 s on 16 vCPUs (AMD EPYC).", "HSE06+SOC single point (6 atoms, 216 k-points): 76 s on 16 vCPUs (Intel Xeon).", "Together these used 27 vCPU-minutes."]}}